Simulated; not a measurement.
{"reaction": "ZnH(NMe2) → Zn(NMe2) + H", "what": "Loss of H from (dimethylamido)hydridozinc as a radical, in the gas", "ligands": {"NMe2": "dimethylamido"}, "about": "Each species is calculated as one uncharged molecule in vacuum, in its lowest form found, whatever its form in a real solid, liquid or vapour. Molecules are chosen to fill series, and some have never been made.", "series": ["Loss of X from Zn(NMe2)X as a radical, in the gas", "Loss of H from ZnHZ as a radical, in the gas"], "method": {"program": "The DFT code, in Gaussian basis sets, with all electrons and scalar relativity (X2C).", "structures": "Shapes, conformers and spins were searched with the learned potential OrbMol-v2. The lowest few of each spin were then relaxed in PBE0-D3(BJ), which also gave the harmonic vibrations. That used x2c-TZVPPall on C and H, and the energies' basis on other atoms.", "energies": "Single points on those structures, each with a search for lower electronic states, in x2c-TZVPPall (quadruple zeta from K on) with added diffuse functions, and with no counterpoise correction. Open shells are unrestricted, and so is a singlet where that lowers it. Each species has the spin that is lowest in ωB97M-V, which is the main method. ωB97M(2) is a double hybrid.", "CCSD(T)": "On restricted Hartree–Fock orbitals, in x2c-TZVPPall, plus MP2's change on going to x2c-QZVPPall with added diffuse functions. Hf to Hg instead have cc-pwCVTZ-PP and cc-pwCVQZ-PP, with core potentials. The valence is correlated, with any shells just under it, and the rest is frozen. It isn't extrapolated to a complete basis.", "thermal_terms": "An ideal gas at 1 bar, of rigid rotors with PBE0-D3(BJ)'s unscaled harmonic vibrations. The entropy of modes under about 100 cm⁻¹ is damped by Grimme's formula. Only one conformer counts, so entropies and free energies of floppy molecules are rough. All the methods share these terms, and the spin–orbit shift.", "charges_and_bond_orders": "Intrinsic charges and spin populations come from the DFT code's own form of intrinsic atomic orbitals, and bond orders are Wiberg–Mayer indices in similar orbitals.", "spin_orbit_coupling": "Only degenerate radicals' first-order lowering is counted, from their PBE0 orbitals, or for a free atom from the DFT code's built-in PBE atom."}, "check_against_measurements": "On 36 measured main-group bond enthalpies (nearly all to H, halogens or alkyls, and none of them to Ga or In), ωB97M-V is off by a mean of 10 kJ/mol (3.1%), and passes the marks that were set beforehand. Its changes between like molecules are 18% off, and 40 of the 40 clear ones have the right sign. The other methods' mean errors are PBE0-D3(BJ) 4.7% on 39, r²SCAN-D4 5.4% on 39, ωB97M(2) 3.3%, CCSD(T) 3.3% on 38. Cases that the two ωB97M functionals were probably fitted to don't count for those.", "check_of_the_search": "Of 139 random reactions that were searched again, with 2.5 times the effort and other random starts, 0 of 263 species and 2 of 32 saddles came out over 4 kJ/mol lower. The largest fall in a barrier was 41 kJ/mol (13%). The reaction enthalpies moved by a mean of 0.1 kJ/mol (0.04%). That leaves out 1 whose repeat hadn't ended.", "products_less_reactants": {"enthalpy_at_298_K_kJ_per_mol": {"ωB97M-V": 345.5, "PBE0-D3(BJ)": 325.5, "r²SCAN-D4": 330.6, "ωB97M(2)": 344.6, "CCSD(T)": 349.6}, "agreement": "The 5 values agree on its sign. They span 24 kJ/mol, or 7% of ωB97M-V's.", "its_parts_kJ_per_mol": {"ωB97M-V electronic energy": 360.1, "spin–orbit shift": 0.0, "PBE0-D3(BJ) zero-point energy": -19.5, "heating to 298 K": 4.9}, "PBE0-D3(BJ)_entropy_at_298_K_J_per_mol_K": 118, "ωB97M-V_Gibbs_energy_at_1_bar_kJ_per_mol": {"298 K": 310, "500 K": 285, "700 K": 260}, "D3(BJ)_dispersion's_part_of_PBE0's_value_kJ_per_mol": 1.1}, "the_broken_bond_in_PBE0-D3(BJ)": {"ligand": "H", "distances_Å": {"Zn–H": 1.502}, "bond_order": 0.64, "relaxed_force_constant_N_per_m": 239, "ligand's_intrinsic_charge_e": -0.46, "ligand's_Bader_charge_e": -0.32, "electronic_energy_to_part_the_unrelaxed_fragments_kJ_per_mol": 345, "their_relaxation_afterwards_kJ_per_mol": {"the rest": -5, "the ligand": 0}}, "ceilings_on_the_rate": {"method": "A rough ceiling, as no path was searched: the equilibrium constant, times the rate at which the two products would rejoin if every collision of hard spheres 5 Å across did so, and at most kT/h. A barrier to rejoining, a change of spin or the need to line up makes the real rate lower, perhaps by powers of ten. It's the forward rate alone, in the high-pressure limit, so a small molecule at a reactor's pressure can be far slower, and a surface far faster. The rates aren't checked against measurements, and an error of 10 kJ/mol changes one 8-fold at 300 °C. The methods share their entropies, whose error can be tenfold too, and isn't in the spread.", "200 °C": {"log10_of_the_rate_per_s": {"ωB97M-V": -21.3, "PBE0-D3(BJ)": -19.1, "r²SCAN-D4": -19.6, "ωB97M(2)": -21.2, "CCSD(T)": -21.7}, "spread_across_methods_in_powers_of_ten": 2.7, "in_ωB97M-V": {"set_by": "the products' parting", "ΔH_kJ_per_mol": 347, "log10_of_the_prefactor_of_exp(−ΔH/RT)_per_s": 17.0}}, "300 °C": {"log10_of_the_rate_per_s": {"ωB97M-V": -14.6, "PBE0-D3(BJ)": -12.8, "r²SCAN-D4": -13.3, "ωB97M(2)": -14.5, "CCSD(T)": -15.0}, "spread_across_methods_in_powers_of_ten": 2.2, "in_ωB97M-V": {"set_by": "the products' parting", "ΔH_kJ_per_mol": 348, "log10_of_the_prefactor_of_exp(−ΔH/RT)_per_s": 17.1}}, "400 °C": {"log10_of_the_rate_per_s": {"ωB97M-V": -9.9, "PBE0-D3(BJ)": -8.4, "r²SCAN-D4": -8.8, "ωB97M(2)": -9.9, "CCSD(T)": -10.2}, "spread_across_methods_in_powers_of_ten": 1.9, "in_ωB97M-V": {"set_by": "the products' parting", "ΔH_kJ_per_mol": 348, "log10_of_the_prefactor_of_exp(−ΔH/RT)_per_s": 17.1}}}, "species": [{"species": "ZnH(NMe2)", "name": "(dimethylamido)hydridozinc", "formula": "C2H7NZn", "spin": "singlet", "starts_relaxed": {"by the learned potential": 24, "by DFT, until clearly higher": 1}, "in_PBE0-D3(BJ)": {"bonds_to_the_centre": [{"ligand": "H", "count": 1, "distances_Å": {"Zn–H": 1.502}, "bond_order": 0.64, "relaxed_force_constant_N_per_m": 239, "ligand's_intrinsic_charge_e": -0.46}, {"ligand": "NMe2", "count": 1, "distances_Å": {"Zn–N": 1.802}, "bond_order": 0.44, "relaxed_force_constant_N_per_m": 354, "ligand's_intrinsic_charge_e": -0.71}], "angles_degrees": {"H–Zn–N": [180]}, "centre's_charge_e": {"intrinsic": 1.17, "Bader": 0.87}, "dipole_moment_D": 0.22, "highest_filled_level_eV": -5.73, "orbital_gap_eV": 5.27, "zero_point_energy_kJ_per_mol": 230.2, "entropy_at_298_K_J_per_mol_K": 323, "strongest_harmonic_infrared_bands_[cm⁻¹,km/mol]": [[1018, 88], [1239, 71], [2022, 111], [2953, 256], [2975, 133]], "atoms_Å": "Zn 0.000 0.000 0.000; H 0.583 -1.320 0.418; C -1.172 1.873 -1.823; N -0.698 1.585 -0.497; C -0.848 2.706 0.391; H -1.054 1.011 -2.485; H -0.628 2.714 -2.281; H -2.240 2.143 -1.828; H -1.901 3.014 0.488; H -0.289 3.587 0.040; H -0.486 2.471 1.395"}}, {"species": "Zn(NMe2)", "name": "(dimethylamido)zinc", "formula": "C2H6NZn", "spin": "doublet", "⟨S²⟩_in_ωB97M-V": 0.757, "starts_relaxed": {"by the learned potential": 16, "by DFT, until clearly higher": 1}, "in_PBE0-D3(BJ)": {"bonds_to_the_centre": [{"ligand": "NMe2", "count": 1, "distances_Å": {"Zn–N": 1.901}, "bond_order": 0.55, "relaxed_force_constant_N_per_m": 124, "ligand's_intrinsic_charge_e": -0.63}], "centre's_charge_e": {"intrinsic": 0.63, "Bader": 0.44}, "centre's_intrinsic_spin_population": 0.62, "dipole_moment_D": 0.4, "highest_filled_level_eV": -5.56, "orbital_gap_eV": 2.89, "zero_point_energy_kJ_per_mol": 210.8, "entropy_at_298_K_J_per_mol_K": 327, "strongest_harmonic_infrared_bands_[cm⁻¹,km/mol]": [[1134, 40], [1213, 32], [2951, 270], [2992, 95], [3089, 51]], "atoms_Å": "Zn 0.000 0.000 0.000; C -0.629 2.073 -1.880; N -0.635 1.727 -0.480; C -1.836 2.188 0.172; H -1.502 1.699 -2.439; H -0.629 3.167 -1.989; H 0.272 1.698 -2.372; H -1.877 3.286 0.138; H -1.845 1.897 1.226; H -2.767 1.821 -0.289"}}, {"species": "H", "name": "hydrogen atom", "formula": "H", "smiles": "[H]", "spin": "doublet", "⟨S²⟩_in_ωB97M-V": 0.75}], "run_times": ["search over shapes, conformers and spins, with the learned potential OrbMol-v2, 2 runs (10 to 11 atoms): 22 to 30 s each on 4 vCPUs (AMD EPYC, Intel Xeon).", "PBE0-D3(BJ) relaxations and vibrations, in the DFT code, 3 runs (1 to 11 atoms): 4 to 153 s each on 4 vCPUs (AMD EPYC, Intel Xeon).", "single points in four functionals, with PBE0's charges and bond orders, in the DFT code, 3 runs (1 to 11 atoms): 7 to 119 s each on 4 vCPUs (AMD EPYC, Intel Xeon).", "CCSD(T) in a triple-zeta basis, and MP2 in a quadruple-zeta one, in the DFT code (11 atoms): 41 s on 16 vCPUs (AMD EPYC).", "CCSD(T) in a triple-zeta basis, and MP2 in a quadruple-zeta one, in the DFT code (10 atoms): 330 s on 8 vCPUs (AMD EPYC).", "CCSD(T) in a triple-zeta basis, and MP2 in a quadruple-zeta one, in the DFT code (1 atoms): 2 s on 4 vCPUs (AMD EPYC).", "PBE0-D3(BJ) single points of the two unrelaxed fragments, in the DFT code (10 atoms): 10 s on 4 vCPUs (AMD EPYC)."]}